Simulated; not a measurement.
{"formula": "TlInS2", "space_group": "I4/mcm", "property": "band gap", "method": {"name": "HSE06, without phonons or spin–orbit coupling, but for the values that name the coupling", "program": "dft", "known_error": "In our tests on 56 compounds of Tl, Pb or Bi, HSE06 without spin–orbit coupling missed the measured gap by 0.5 eV on average, and was usually too wide."}, "notes": ["The change that spin–orbit coupling makes to the gap is from HSE06 made self-consistent with it.", "In our tests on 16 gaps under 4 eV, HSE06 with the coupling was 0.2 eV narrower than measured on average, and it can be 1 eV narrower in an ionic crystal.", "Coordinates of k are in the reciprocal axes of the conventional cell."], "structure": {"cell": {"a": 7.794, "c": 6.663}, "sites": [["Tl", "4a", 0, 0, 0.25], ["In", "4b", 0, 0.5, 0.25], ["S", "8h", 0.1685, 0.6685, 0]], "relaxed_in": "r²SCAN+rVV10", "starting_structure": "a calculated one from the Materials Project"}, "values": {"band_gap_eV": 1.4, "gap_type": "direct", "valence_top_at": "zone-boundary point k = (1, 0, 0)", "conduction_bottom_at": "zone-boundary point k = (1, 0, 0)", "least_direct_gap_eV": 1.4, "band_gap_with_spin_orbit_eV": 1.18, "least_direct_gap_with_spin_orbit_eV": 1.18}, "measured": ["Measured on TlInS2 (layered, C2/c): band gap 2.28 eV (fundamental absorption edge).", "Measured on TlInS2 (C2/c): band gap 2.2 eV (indirect).", "Measured on TlInS2 (monoclinic layered, C2/c): band gap 2.23 eV (300 K, optical measurements).", "Measured on TlInS2 (monoclinic layered, C2/c): smallest direct gap 2.28 eV (300 K, optical measurements).", "Measured on TlInS2 (layered, C2/c): smallest direct gap 2.58 eV (10 K, absorption and reflection spectroscopy)."], "ground_state": {"method": "r²SCAN+rVV10", "program": "dft", "energy_above_hull_meV_per_atom": 30, "band_gap_eV": 1.14, "band_gap_with_spin_orbit_eV": 0.91, "magnetic_order": "none"}, "notes_on_the_results": {"notes": ["The remaining notes are on the crystal's structure and ground state.", "The crystal lies 30 meV per atom above another structure of this formula, a measured one (COD 7222901) in space group P6_3/mmc."]}, "run_times": {"this_property": ["HSE06 single point with band energies, 2 runs (8 atoms): 8 s (3×3×3 k-mesh, bands at 1 k-point) and 17 s (5×5×5 k-mesh, bands at 2 k-points) on 16 vCPUs (AMD EPYC).", "HSE06+SOC single point with band energies (8 atoms, 3×3×3 k-mesh, bands at 1 k-point): 31 s on 16 vCPUs (AMD EPYC).", "Together these used 15 vCPU-minutes."]}}